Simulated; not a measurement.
{"material": "amorphous W₇₅Hf₁₁Ni₈Si₆", "family": "amorphous metals", "design": {"base": "W", "second": "Ni", "second_percent": 8, "third": "Si", "third_percent": 6, "fourth": "Hf", "fourth_percent": 11}, "nominal_atomic_percent": {"Hf": 11.0, "Ni": 8.0, "Si": 6.0, "W": 75.0}, "method": "One cell of this glass, which learned potentials quenched from the melt and DFT then relaxed. One cell's values scatter about the glass's. So fast a quench leaves more disorder than a real glass has, and the composition may really crystallise or unmix. VASP then calculated the cells in r²SCAN at one k-point, without spin. A cell counts as relaxed if no force is over 0.15 eV/Å. For the moduli, our DFT code relaxed the atoms of this cell further, to a tolerance of 0.01 eV/Å, in r²SCAN at one k-point, at VASP's volume and with spin treated as in VASP. No atom moved by more than 0.03 Å. Our DFT code then relaxed the atoms again under each of six strains, at ±1%. A cell gives no moduli if an atom then moves by over 0.15 Å. One k-point is coarse for a metal, so a finer mesh could move the moduli either way. The moduli are Voigt's averages, an upper bound. Neighbours are counted within the mean of their solid-angle shells, and their means are over the atoms. The mean bond length averages each kind of bond's median. The formation energy is from the elements' crystals and molecules, whose runs had their own cutoff and k-meshes, with no correction.", "check_against_measurements": {"summary": "Against measurements on amorphous metals, this method's mean error, and its root-mean-square error in a change, were: density 3% high and 9% (31 cases); Young's modulus 9% low and 17% (58 cases, and 2 with no value). Over amorphous materials of all sorts, they were 1% high and 2% for 50 bond lengths, and 1% high and 13% for 53 coordination numbers. No formation energy or thermal conductivity was compared. Magnetisations were compared almost only for alloys rich in Fe, Co and Ni. The spins start parallel, so a dilute alloy can keep a moment here and really be no ferromagnet, as Co₄₅Y₅₅ did, with 0.12 T. Moduli for which DFT relaxed the atoms under strain, as here, weren't compared with measurements. In those that were, a learned potential proposed how the atoms shift, which relaxes them less fully, and so gives stiffer values. So this record's method is probably further below measured moduli, on average, than that comparison shows.", "properties": {"density": {"bar": "missed, with an error in a change of 9%, against a bar of 5.5% and 80% for predicting no change", "least_change_taken_as_resolved": "10%"}, "Young's modulus": {"bar": "unchecked", "least_change_taken_as_resolved": "22%"}}}, "atoms_in_the_cell": {"Hf": 11, "Ni": 8, "Si": 6, "W": 75}, "density_g_per_cm3": 16.772, "youngs_modulus_gpa": 184.633, "mean_coordination": 12.74, "mean_bond_length_angstrom": 2.878, "formation_energy_ev_per_atom": 0.247, "bulk_modulus_gpa": 242.668, "shear_modulus_gpa": 67.228, "failures": [], "structure_from_the_learned_potential": {"cubic_cell_side_angstrom": 11.756, "positions_angstrom": {"Hf": [[9.598, 1.009, 7.053], [6.431, 7.926, 6.773], [2.762, 2.046, 2.698], [9.394, 3.796, 10.583], [7.68, 3.776, 6.117], [4.965, 10.233, 2.356], [6.525, 11.263, 7.24], [3.719, 6.303, 4.743], [7.312, 10.717, 4.311], [5.508, 3.411, 10.028], [1.991, 11.191, 4.968]], "Ni": [[6.771, 0.112, 10.299], [0.051, 5.417, 2.018], [10.861, 7.788, 5.156], [9.064, 11.151, 11.174], [0.752, 1.714, 4.683], [8.59, 11.102, 8.806], [2.838, 11.401, 2.649], [7.603, 9.007, 2.534]], "Si": [[8.423, 7.483, 8.452], [1.413, 1.1, 0.269], [2.778, 2.11, 5.705], [9.309, 1.208, 9.845], [4.335, 5.53, 11.641], [9.768, 9.668, 4.331]], "W": [[2.824, 3.018, 11.122], [8.981, 9.433, 6.839], [0.633, 8.567, 10.356], [1.636, 5.901, 11.296], [3.592, 7.521, 1.494], [0.945, 0.497, 7.35], [3.23, 7.97, 10.425], [9.907, 5.432, 3.96], [7.463, 2.014, 0.356], [8.851, 1.391, 2.61], [3.582, 11.752, 7.222], [4.719, 0.48, 4.854], [10.232, 7.787, 2.534], [7.919, 6.437, 2.105], [0.964, 6.783, 3.762], [1.628, 8.117, 5.869], [9.823, 8.872, 9.936], [5.681, 7.944, 3.678], [2.653, 4.856, 1.979], [2.272, 11.35, 9.992], [5.098, 2.348, 6.964], [8.304, 7.733, 4.592], [1.466, 4.199, 4.367], [10.084, 3.021, 4.809], [1.034, 7.877, 1.209], [9.262, 6.154, 6.518], [4.849, 3.506, 4.419], [7.673, 5.088, 8.714], [7.118, 9.328, 9.836], [1.998, 9.586, 7.934], [4.67, 9.631, 8.701], [0.388, 2.971, 6.799], [10.581, 6.576, 0.155], [0.333, 9.544, 3.336], [7.34, 2.073, 8.452], [10.638, 6.095, 9.32], [0.085, 5.589, 6.357], [0.741, 4.19, 9.136], [6.915, 4.809, 0.248], [11.588, 2.91, 2.627], [11.172, 10.803, 8.881], [6.119, 7.895, 0.621], [0.118, 1.646, 9.724], [10.473, 0.309, 4.527], [2.873, 8.877, 3.515], [10.418, 1.526, 0.422], [7.326, 3.649, 3.062], [4.327, 9.486, 5.72], [1.493, 6.721, 8.454], [3.421, 5.169, 9.291], [5.731, 6.808, 9.664], [9.94, 3.785, 7.87], [0.268, 0.282, 2.401], [3.834, 7.341, 7.57], [5.294, 5.579, 2.341], [4.674, 0.754, 9.432], [2.311, 10.214, 0.678], [0.301, 3.706, 0.096], [9.477, 4.17, 1.562], [5.928, 1.21, 2.668], [11.454, 10.174, 6.179], [9.677, 10.728, 2.005], [6.67, 5.776, 4.693], [7.304, 1.495, 5.029], [11.567, 10.814, 11.59], [8.227, 6.689, 10.821], [2.811, 4.518, 6.785], [4.935, 3.261, 1.251], [5.364, 5.041, 7.19], [11.133, 8.075, 7.733], [4.831, 9.966, 11.315], [2.692, 2.363, 8.463], [8.817, 8.778, 0.502], [4.584, 0.805, 0.311], [7.157, 11.076, 0.97]]}}, "structure_relaxed_by_dft": {"cubic_cell_side_angstrom": 11.751, "positions_angstrom": {"Hf": [[9.604, 0.999, 7.072], [6.448, 7.987, 6.767], [2.696, 2.106, 2.726], [9.482, 3.74, 10.516], [7.598, 3.777, 6.125], [4.909, 10.267, 2.397], [6.517, 11.284, 7.241], [3.649, 6.28, 4.709], [7.328, 10.74, 4.305], [5.547, 3.397, 10.069], [2.001, 11.249, 4.951]], "Ni": [[6.784, 0.096, 10.321], [0.042, 5.375, 1.957], [10.89, 7.783, 5.092], [9.03, 11.098, 11.196], [0.671, 1.735, 4.777], [8.57, 11.065, 8.797], [2.656, 11.417, 2.513], [7.498, 9.009, 2.537]], "Si": [[8.449, 7.486, 8.43], [1.603, 0.96, 0.29], [2.759, 2.095, 5.718], [9.427, 1.108, 9.862], [4.341, 5.559, 11.621], [9.783, 9.644, 4.32]], "W": [[2.889, 3.073, 11.144], [8.971, 9.452, 6.834], [0.628, 8.523, 10.318], [1.648, 5.759, 11.298], [3.559, 7.494, 1.528], [1.002, 0.498, 7.396], [3.239, 7.932, 10.398], [9.955, 5.435, 3.898], [7.473, 1.955, 0.294], [8.801, 1.413, 2.595], [3.591, 0.002, 7.243], [4.734, 0.538, 4.856], [10.269, 7.789, 2.513], [7.892, 6.436, 2.128], [0.981, 6.824, 3.667], [1.606, 8.163, 5.808], [9.826, 8.888, 9.951], [5.633, 7.929, 3.692], [2.672, 4.901, 2.01], [2.286, 11.323, 9.924], [5.104, 2.37, 7.016], [8.31, 7.722, 4.576], [1.412, 4.184, 4.396], [10.045, 3.107, 5.003], [1.002, 7.79, 1.138], [9.3, 6.119, 6.459], [4.797, 3.524, 4.41], [7.698, 5.098, 8.667], [7.111, 9.344, 9.942], [2.002, 9.553, 7.915], [4.677, 9.618, 8.681], [0.458, 2.977, 6.9], [10.597, 6.611, 0.118], [0.327, 9.632, 3.252], [7.44, 2.074, 8.536], [10.612, 6.089, 9.245], [0.164, 5.595, 6.305], [0.767, 4.228, 9.175], [6.907, 4.805, 0.273], [11.363, 3.001, 2.8], [11.195, 10.754, 8.833], [6.077, 7.846, 0.565], [0.236, 1.633, 9.762], [10.389, 0.309, 4.507], [2.87, 8.921, 3.532], [10.424, 1.438, 0.469], [7.274, 3.662, 3.022], [4.332, 9.551, 5.718], [1.538, 6.718, 8.425], [3.511, 5.18, 9.23], [5.761, 6.872, 9.647], [9.942, 3.805, 7.812], [0.163, 0.426, 2.389], [3.855, 7.363, 7.488], [5.283, 5.599, 2.351], [4.72, 0.759, 9.446], [2.299, 10.089, 0.602], [0.363, 3.494, 0.254], [9.375, 4.15, 1.418], [5.916, 1.246, 2.642], [11.446, 10.188, 6.164], [9.624, 10.705, 2.03], [6.636, 5.798, 4.727], [7.272, 1.503, 5.046], [11.544, 10.769, 11.562], [8.255, 6.641, 10.811], [2.835, 4.507, 6.775], [4.906, 3.271, 1.244], [5.368, 5.069, 7.186], [11.1, 8.057, 7.68], [4.808, 9.941, 11.307], [2.759, 2.372, 8.476], [8.783, 8.747, 0.517], [4.452, 0.775, 0.337], [7.093, 11.082, 0.98]]}}, "run_times": ["tight r²SCAN relaxation in our DFT code, 6 runs (100 atoms): 39 to 85 s each on 16 vCPUs (AMD EPYC, Intel Xeon).", "r²SCAN relaxations in our DFT code at a strain of each sign, 32 runs (100 atoms): 71 to 393 s each on 16 vCPUs (AMD EPYC, Intel Xeon)."]}